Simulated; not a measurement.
{"formula": "Ca3AgBi2", "space_group": "Pnma", "property": "relaxed structure and formation energy", "method": {"name": "r²SCAN+rVV10", "program": "dft", "known_error": "On compounds with a large volume per atom in our tests, it missed measured formation enthalpies by 0.06 eV per atom and volumes by 1.7% on average. Its competing phases and elements may have used any of our builds. Put on one zero, their energies agreed within 0.13 meV per atom in nine of ten, but about one magnetic run in fifty ended in another state."}, "notes": ["A learned potential took the relaxation's first steps, and DFT finished it. No distortion of lower symmetry was looked for, except any that an order of spins or orbitals brings, so the crystal may be unstable against one.", "The values with spin–orbit coupling rest on a further run, with no atom moved and the spins started along c. All the others leave it out. In our tests on four compounds of Pb, formation energies lay 0.12 eV per atom below measured enthalpies on average without the coupling, and 0.03 below with it.", "The hull is built from a list of measured and predicted phases of these elements, in the same method. Most of those were relaxed by a learned potential and then loosely by DFT, which in a few left the potential's cell as it was.", "In our tests the cohesive energies of 22 transition metals missed by 0.4 eV per atom on average, and a compound carries its elements' errors in proportion.", "Without spin–orbit coupling, which lowers free atoms of Tl, Pb, Bi and Po, the cohesive energy is too high.", "A label such as Ca1 counts that element's sites, in the structure's order.", "The formation energy is relative to fcc Ca, fcc Ag and rhombohedral Bi.", "Our list of phases has no other structure of this formula, so none was compared.", "r²SCAN+rVV10 can choose the wrong magnetic order, or give one to a crystal that really has none."], "caution": "Some of these results are doubtful; see the notes after them.", "values": {"formation_energy_eV_per_atom": -0.806, "energy_above_hull_meV_per_atom": 74, "cohesive_energy_eV_per_atom": 3.29, "band_gap_eV": 0.2, "gap_is_direct": false, "least_direct_gap_eV": 0.37, "density_g_per_cm3": 5.96, "volume_Å3_per_atom": 29.99, "magnetic_order": "antiferromagnetic", "kind_of_order_is_decided_in_this_method": true, "net_moment_μB_per_formula_unit": 0.0, "formation_energy_with_spin_orbit_eV_per_atom": -0.784, "band_gap_with_spin_orbit_eV": 0.14, "dimensions_of_bonding": 3, "is_polar": false, "nearest_neighbours_Å": {"Ag–Bi": 2.84, "Ca–Ag": 3.09, "Ca–Bi": 3.17}, "neighbours": {"Ca1": "1 Ag at 3.11 Å, 5 Bi (2 at 3.23, 1 at 3.34 and 2 at 3.38 Å) and 1 Ca at 3.99 Å", "Ca2": "2 Ag at 3.09 Å, 5 Bi at 3.17 to 3.82 Å and 3 Ca (1 at 3.72 and 2 at 3.92 Å)", "Ca3": "5 Bi (2 at 3.31, 1 at 3.34 and 2 at 3.36 Å), 3 Ag (2 at 3.33 and 1 at 3.42 Å) and 4 Ca (1 at 3.72, 2 at 3.92 and 1 at 3.99 Å)", "Ag": "3 Bi (1 at 2.84 and 2 at 2.87 Å) and 6 Ca at 3.09 to 3.42 Å", "Bi1": "1 Ag at 2.84 Å and 8 Ca at 3.23 to 3.82 Å", "Bi2": "2 Ag at 2.87 Å (109° apart) and 7 Ca at 3.17 to 3.38 Å"}, "lowest_mixture_of_other_formulas": [{"formula": "Ca3Bi2", "space_group": "Pnma", "share_of_atoms": 0.833, "formation_energy_eV_per_atom": -1.056, "structure_is_from": "our own calculations"}, {"formula": "Ag", "share_of_atoms": 0.167}], "energy_above_that_mixture_meV_per_atom": 74}, "structure": {"cell": {"a": 12.44, "b": 4.677, "c": 12.369}, "sites": [["Ca", "4c", 0.0548, 0.25, 0.1254], ["Ca", "4c", 0.2228, 0.25, 0.7934], ["Ca", "4c", 0.3684, 0.25, 0.0561], ["Ag", "4c", 0.132, 0.25, 0.365], ["Bi", "4c", 0.3171, 0.25, 0.4992], ["Bi", "4c", 0.4924, 0.25, 0.8166]], "relaxed_in": "r²SCAN+rVV10", "before_relaxation": {"source": "a calculated one from the Alexandria database", "space_group": "Pnma", "cell": {"a": 12.61, "b": 4.748, "c": 12.438}, "sites": [["Ca", "4c", 0.0526, 0.25, 0.1253], ["Ca", "4c", 0.2231, 0.25, 0.7947], ["Ca", "4c", 0.3697, 0.25, 0.0564], ["Ag", "4c", 0.1318, 0.25, 0.366], ["Bi", "4c", 0.3161, 0.25, 0.5029], ["Bi", "4c", 0.4931, 0.25, 0.8151]]}}, "notes_on_the_results": {"notes": ["The band gap is indirect, from a point near k = (0.22, 0.12, 0.33) to a point near k = (0, 0.46, 0). The least direct gap lies at a point near k = (0.28, 0, 0.25). Here k is in the reciprocal axes of the conventional cell.", "Spin–orbit coupling changes the gap by at most a third, and on average narrows the direct gaps by under a third of the least one, so the bands are taken not to be inverted by it. Its band edges weren't searched for again with spin–orbit coupling, so its gap with that may be too wide.", "In r²SCAN+rVV10, a gap as narrow as this crystal's is often half the real one, or less."]}, "run_times": {"relaxation_and_ground_state": ["The learned potential PET-MAD, first guess at the structure, which DFT may not use (24 atoms): 17 s on 4 vCPUs (AMD EPYC).", "r²SCAN+rVV10 single point (24 atoms, 12 k-points, spin-polarised): 42 s on 4 vCPUs (Intel Xeon).", "r²SCAN+rVV10 single point, 13 runs: from 14 s (24 atoms, 40 k-points, light settings) to 75 s (48 atoms, 24 k-points, spin-polarised, light settings) on 16 vCPUs (Intel Xeon), summing to 7.3 min.", "r²SCAN+rVV10 relaxation, 2 runs (24 atoms, 72 k-points): 31 s (5 steps) and 1.8 min (spin-polarised, 6 steps) on 16 vCPUs (Intel Xeon).", "r²SCAN+rVV10 single point with band energies, 5 runs (24 atoms, spin-polarised): from 44 s (20 k-points, bands at 20 k-points) to 3.0 min (72 k-points, bands at 83 k-points) on 16 vCPUs (Intel Xeon), summing to 7.7 min.", "r²SCAN+rVV10+SOC single point with band energies (24 atoms, 20 k-points, bands at 20 k-points): 2.0 min on 16 vCPUs (Intel Xeon).", "Together these used 5.2 vCPU-hours."]}}